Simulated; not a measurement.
{"formula": "Ti2V11", "space_group": "R-3m", "property": "plasma frequency and Fermi velocity", "method": {"name": "r²SCAN", "program": "The DFT code and BoltzTraP2 26.3.1", "known_error": "In our tests on 28 metals, its plasma frequencies missed the measured ones by 13% in the median and were mostly too high, most of all in the magnets Fe and FeSn, at 1.7 and 2.6 times the measured."}, "notes": ["BoltzTraP2 interpolated the bands from 968 irreducible k-points. The sums over the Fermi surface are at 300 K, without spin–orbit coupling. The plasma frequency is Drude's, unscreened. All electrons are taken to have one mean free path λ, which isn't calculated. Correlations that make electrons heavier are left out.", "These are the figures of the magnetic order that is given, and can change much with that order.", "The remaining notes are on the crystal's structure and ground state.", "r²SCAN can give a metal moments that are too large, or that the real one lacks, and can choose the wrong order."], "values": {"plasma_frequency_eV": 2.37, "rms_fermi_velocity_1e5_m_per_s": 1.71, "resistivity_times_mean_free_path_1e-16_ohm_m2": 16.8, "lowest_plasma_frequency_eV": 1.8, "highest_plasma_frequency_eV": 2.61, "resistivity_times_mean_free_path_along_best_axis_1e-16_ohm_m2": 14.4, "resistivity_times_mean_free_path_along_worst_axis_1e-16_ohm_m2": 25.2, "spin_polarisation_of_current_percent": -29}, "structure": {"cell": {"a": 4.875, "c": 26.998}, "sites": [["Ti", "6c", 0, 0, 0.1669], ["V", "3a", 0, 0, 0], ["V", "6c", 0, 0, 0.351], ["V", "6c", 0, 0, 0.4554], ["V", "18h", 0.1642, 0.8358, 0.7402]], "relaxed_in": "r²SCAN", "starting_structure": "a calculated one from the Open Quantum Materials Database"}, "ground_state": {"method": "r²SCAN", "program": "dft", "energy_above_hull_meV_per_atom": 94, "magnetic_order": "ferrimagnetic"}, "notes_on_the_results": {"notes": ["The plasma frequency is 2.61 eV in the ab plane and 1.80 along c, with a root mean square of 2.37.", "The resistivity times λ is 14.4 × 10⁻¹⁶ Ω m² in the ab plane and 25.2 along c, with a harmonic mean of 16.8.", "The mean plasma frequency is 1.42 eV for the majority spin and 1.90 eV for the minority spin, which add in squares. In these sums the two spins have 0.48 and 0.57 states per eV and atom, with root-mean-square velocities of 1.51 and 1.86 × 10⁵ m/s. With one relaxation time, the current's spin polarisation is 29%, in favour of the minority spin."]}, "run_times": {"this_property": ["r²SCAN single point with band energies, 8 runs (13 atoms, 500 k-points, spin-polarised): from 13 s (bands at 50 k-points) to 98 s (bands at 320 k-points) on 16 vCPUs, summing to 5.2 min.", "BoltzTraP2, band interpolation and Boltzmann transport, 4 runs (13 atoms, 24 bands): from 5 s (132 irreducible k-points) to 10 s (968 irreducible k-points) on 4 vCPUs, summing to 28 s.", "Together these used 86 vCPU-minutes."]}}